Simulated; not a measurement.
{"property": "capture of carriers at a defect's level", "host": "diamond", "formula": "C", "space_group": "Fd-3m", "defect": "Os on a site of C", "symbol": "Os_C", "level": "(+1/0)", "series": ["Capture at the levels of Os_C in diamond", "Capture at the (+1/0) level of Os_C in diamond, alone and with a neighbouring defect", "Capture at the (+1/0) level of defects on a site of C in diamond", "Capture at the (+1/0) level of Os on a group-IV site, in several hosts"], "method": "Every value is calculated by DFT, and not measured, in our plane-wave PAW DFT code. Each is under its method's name: the screened hybrid HSE06; DD-r²SCAN, which is r²SCAN with a share of 1/ε∞ = 0.173 of unscreened exact exchange; the middle-range hybrid HISS; or plain r²SCAN, whose gap is too narrow. The cell has 216 sites, on r²SCAN's lattice, with a shifted 2×2×2 k-mesh and smooth cutoffs centred on 390 eV (HSE06 and HISS) and 540 eV (DD-r²SCAN and r²SCAN). Each charge's start came from a search of many sites, shapes and spins in r²SCAN and HSE06. HSE06 relaxed those starts. To find two states that a downhill path joins, one charge's structure is then given the other charge and relaxed. Each method relaxed both states at those spins, and followed each along the line through the minima, with closed shells kept unpolarised. Lower electronic states were searched for at both minima's structures, and not at the other points. The points take a looser SCF tolerance than the default, which moved a test's energy by under 0.2 meV. Where the carrier leaves its orbital on the defect, the difference of the two curves is extended as a straight line. Levels have Kumagai and Oba's correction (Phys. Rev. B 89, 195205), and count from that method's own band edges. Cross-sections follow Alkauskas, Yan and Van de Walle (Phys. Rev. B 90, 075202), on each method's anharmonic curves. All take HSE06's electron–phonon coupling with the bands within 26 meV of the edge, uncorrected for the cell's charge, and a point charge's Sommerfeld factor at HSE06's harmonic mean mass. That analysis is by our own code. There is no spin–orbit coupling, dispersion term, vibrational entropy or narrowing of the gap by vibrations.", "lab_check": {"result": "This kind missed most of the marks that were set before it was compared with measurements. Only its levels passed. The figures are HSE06's, mostly for Si, Ge and GaN, and no gate oxide or silicon nitride was checked.", "levels": "Passed in HSE06 and DD-r²SCAN, and missed in the other two. 55 of 57 were found, and missed by 0.13 eV on average (10% of the gap), and by up to 0.67. DD-r²SCAN's missed by 0.13, HISS's by 0.18 and r²SCAN's by 0.28. Differences within a host missed by 0.14 eV, which is 90% of their mean size, though those over 0.2 eV had the right sign in 93% of pairs. The only three in oxides (Ga₂O₃ and ZnO) were all about 0.4 eV too shallow (34 to 71% of their depth). HSE06's gaps of GaN and AlN are 8% too narrow, and the other hybrids' 5 to 16% too wide. Oxides' gaps may be further off.", "relaxation_energies": "Missed. 20 were too large by 0.17 eV on average (53% of the measured mean), as an offset and not a factor, and the other hybrids' were larger still. In GaN about 0.07 eV of that comes from how the measured ones are defined. Changes within a host were good to 28%, and those over 0.1 eV had the right sign in 96% of pairs. Ten phonon energies were 37% too low, largely as they leave out the ions beyond the cell.", "light": "Missed. All 16 energies were too low, by 0.45 eV on average (17%; DD-r²SCAN's missed by 12% and HISS's by 11%) and by up to 1.3 in ZnO, though changes over 0.2 eV within a host all had the right sign. Ten widths in GaN were within 11% on average, but their order was unreliable.", "cross_sections": "Missed badly. 30 of 44 got a value. The 16 that release under three times their relaxation energy were off by a median factor of 10, and by up to 10⁵. The other 14 were off by a median factor of about 6,000, and by up to 10¹⁰ or more, nearly all too low, as were all 7 at attractive centres.", "barriers": "Missed. The cross-sections' own had a value for only 11, which missed by 0.02 eV on average, or as much as their size. Of the 16 classical barriers on the curves, 8 were under 0.1 eV, and the rest were 0.12 to 2.3 eV. So a high barrier or a small cross-section here doesn't show that the real capture is slow."}, "known_error": "A random sample, of 69 levels of 25 defects, was repeated in HSE06 in a cell about twice as large, at one k-point. In gaps over 2 eV the levels moved by 0.3% of the gap on average, the relaxation energies by 1.5% of their mean and the barriers by 5% of theirs. In narrower gaps those were 1.3%, 7% and 27%, the last mostly in a few cases. Cross-sections typically moved under twofold, but at worst by over 10⁵ (in Ge). By the later, fuller set of those repeats, about one in nine distances between the minima, and one in seven Huang–Rhys factors, moved by 10% or more. Searching 26 crossings in all coordinates changed their barriers by about 20% of their mean, and lowered 5 by over 0.1 eV. In a small cell, VASP's HSE06 repeated 172 sums of the two relaxation energies to 0.3% of their mean in the wider gaps, and to 0.5% in the narrower. In one more it ended in another electronic state, and was 55% higher. A barrier that rests on an extended curve is rough. Searching 47 defects again, with three times the random moves, found a state that was over 0.1 eV lower at 5 of their 154 stable charges (3%), all in oxides.", "definitions": "Q is the mass-weighted distance along the straight line from the higher charge's minimum (x = 0) to the lower's (x = 1). A charge's relaxation energy is its energy at the other's structure above its own minimum. Its phonon energy is from the cell's curvature along Q about that minimum, and its Huang–Rhys factor counts the phonons in its relaxation. A barrier on the curves is the least classical energy at which the two states meet, with the carrier at its band's edge. Tunnelling or a crossing off the line can make a real activation energy far lower, and a repulsive centre's field adds to it. Marcus's is (released − λ)²/4λ, for the mean relaxation energy λ, where the two are within twofold. A capture is inverted if it releases more than the final charge's relaxation energy. Light's energies are vertical ones, between the level and that band's edge. They're given where they lie in the gap and both charges keep the carrier on the defect, and don't show that it glows. A width is at half height, for a Gaussian. It takes one vibration along the line for all those in the cell, and so is narrower than they would give wherever soft and stiff ones both take part. A cross-section is for direct capture by many phonons alone, into one final structure, and is the coefficient over √(3kT/m), with the density-of-states mass. It leaves out capture through excited or hydrogen-like states, other vibrations, Auger capture and light, so a real one can be far larger. The carrier is taken to be in its band, though many oxides trap holes by themselves. A host's atom between the sites, with an empty site beside it, has sometimes just swung aside by about 1 Å, with its bonds whole. A small v is a vacancy.", "notes_with_values_in_HSE06_unless_they_name_another_method": ["Some of these results are doubtful; see the notes after them."], "band_gap_eV": {"HSE06": 5.29, "DD-r²SCAN": 5.59, "HISS": 6.02, "r²SCAN": 4.36}, "level_above_valence_band_eV": {"HSE06": 0.42, "DD-r²SCAN": 0.54, "HISS": 0.77, "r²SCAN": -0.02}, "distance_between_the_minima_u½Å": {"HSE06": 0.21, "DD-r²SCAN": 0.2, "HISS": 0.2, "r²SCAN": 0.21}, "longest_move_of_an_atom_Å": {"HSE06": 0.01, "DD-r²SCAN": 0.01, "HISS": 0.01, "r²SCAN": 0.01}, "states": [{"charge": 1, "net_spin_μB": 1, "structure_in_HSE06": "One Os lies on a 4-fold site of C, with 12 C at 1.83 to 2.59 Å. Only an atom's twelve nearest neighbours are counted, and others may be as near as the last.", "relaxation_energy_eV": {"HSE06": 0.05, "DD-r²SCAN": 0.05, "HISS": 0.04, "r²SCAN": 0.05}, "phonon_energy_meV": {"HSE06": 92, "DD-r²SCAN": 96, "HISS": 96, "r²SCAN": 93}, "Huang_Rhys_factor": {"HSE06": 0.5, "DD-r²SCAN": 0.48, "HISS": 0.45, "r²SCAN": 0.51}}, {"charge": 0, "net_spin_μB": 0, "structure_in_HSE06": "One Os lies on a 4-fold site of C, with 12 C at 1.82 to 2.59 Å. Only an atom's twelve nearest neighbours are counted, and others may be as near as the last.", "relaxation_energy_eV": {"HSE06": 0.05, "DD-r²SCAN": 0.05, "HISS": 0.05, "r²SCAN": 0.05}, "phonon_energy_meV": {"HSE06": 98, "DD-r²SCAN": 101, "HISS": 101, "r²SCAN": 98}, "Huang_Rhys_factor": {"HSE06": 0.52, "DD-r²SCAN": 0.5, "HISS": 0.47, "r²SCAN": 0.53}}], "electron_capture": {"reaction": "Os_C(+1) + e⁻ → Os_C(0)", "centre": "attractive", "energy_released_eV": {"HSE06": 4.87, "DD-r²SCAN": 5.05, "HISS": 5.25, "r²SCAN": 4.38}, "barrier_on_the_curves_eV": {"HSE06": "over 2.5", "DD-r²SCAN": "over 2.5", "HISS": "over 2.5", "r²SCAN": "over 2.5"}, "Marcus's_barrier_eV": {"HSE06": "over 2.5", "DD-r²SCAN": "over 2.5", "HISS": "over 2.5", "r²SCAN": "over 2.5"}, "emitted_light_eV": {"HSE06": 4.82, "DD-r²SCAN": 5.0, "HISS": 5.2, "r²SCAN": 4.33}, "its_width_at_0_K_eV": {"HSE06": 0.17, "DD-r²SCAN": 0.17, "HISS": 0.16, "r²SCAN": 0.17}, "absorbed_light_that_frees_the_carrier_eV": {"HSE06": 4.92, "DD-r²SCAN": 5.09, "HISS": 5.29}, "doubts_on_the_cross_section": "In HSE06 the capture releases over three times its relaxation energy, where one vibration gives far too little, and other routes usually take over. The coupling is that of one of several orbitals of nearly the same energy, so the carrier's own may differ. An attractive centre often captures much faster through its hydrogen-like states.", "direct_multiphonon_cross_section_at_300_K_cm²": {"HSE06": "under 1e-24", "DD-r²SCAN": "under 1e-24", "HISS": "under 1e-24", "r²SCAN": "under 1e-24"}, "in_HSE06": {"coupling_eV_per_u½Å": 0.039, "coupling_taken_at": "Os_C(0)", "Sommerfeld_factor_at_300_K": 17.0}}, "hole_capture": {"reaction": "Os_C(0) + h⁺ → Os_C(+1)", "centre": "neutral", "energy_released_eV": {"HSE06": 0.42, "DD-r²SCAN": 0.54, "HISS": 0.77, "r²SCAN": -0.02}, "barrier_rests_on_an_extended_curve_in": "HSE06, DD-r²SCAN and HISS", "barrier_on_the_curves_eV": {"HISS": "over 2.5", "r²SCAN": 0.02}, "Marcus's_barrier_eV": {"HSE06": 0.71, "DD-r²SCAN": 1.24, "HISS": "over 2.5", "r²SCAN": 0.02}, "emitted_light_eV": {"HSE06": 0.38, "DD-r²SCAN": 0.49, "HISS": 0.73}, "its_width_at_0_K_eV": {"HSE06": 0.15, "DD-r²SCAN": 0.15, "HISS": 0.15}, "absorbed_light_that_frees_the_carrier_eV": {"HSE06": 0.47, "DD-r²SCAN": 0.59, "HISS": 0.82}, "doubts_on_the_cross_section": "In HSE06 the capture releases over three times its relaxation energy, where one vibration gives far too little, and other routes usually take over. The coupling along the line is very weak, as it is where symmetry forbids it, so other vibrations, or a band just past the edge, may carry the capture.", "direct_multiphonon_cross_section_at_300_K_cm²": {"HSE06": 2.2e-23, "DD-r²SCAN": 2.5e-24, "HISS": "under 1e-24", "r²SCAN": 1.6e-22}, "in_HSE06": {"coupling_eV_per_u½Å": 0.0001, "coupling_taken_at": "Os_C(+1)", "Sommerfeld_factor_at_300_K": 1.0, "coefficient_at_300_K_cm³_per_s": 3.3e-16, "cross_section_cm²": {"150 K": 3e-23, "450 K": 2.2e-23}, "its_activation_energy_near_300_K_eV": -0.01}}, "agreement_between_methods": {"the_level_lies": {"in the gap's lower half": "HSE06, DD-r²SCAN and HISS", "outside the gap": "r²SCAN"}, "the_lower_barrier_on_the_curves_is": {"the hole's": "HSE06, DD-r²SCAN and r²SCAN", "neither, within 0.05 eV or both too high": "HISS"}, "the_electron's_capture_is": {"inverted": "HSE06, DD-r²SCAN, HISS and r²SCAN"}, "the_hole's_capture_is": {"inverted": "HSE06, DD-r²SCAN and HISS", "not inverted": "r²SCAN"}, "range_of_λ_among_the_hybrids_as_percent_of_its_mean": 7}, "atoms_in_HSE06": {"orbital_that_takes_the_carrier": "By Löwdin's projections at x = 0.5 and one k-point, which can make like atoms differ, it has 76% on Os1 (mostly d), and 1% on the half of the atoms that is furthest from the defect.", "bonds_and_near_distances_that_change_most_Å_from_+1_to_0": ["C6–Os1 2.578 → 2.589", "C5–Os1 2.578 → 2.589", "C7–Os1 2.578 → 2.589", "C8–Os1 2.578 → 2.588", "C10–C7 1.528 → 1.518", "C9–C5 1.528 → 1.518"], "columns": "atom | place at x = 0, in Å from the defect's middle | move to x = 1, in Å | moments at x = 0 and 1, in μB", "nearest_atoms": ["Os1 | 0.00 0.00 0.00 | 0.00 0.00 0.00 | 0.71 0.00", "C1 | -1.07 -1.05 1.05 | 0.01 0.00 0.00 | 0.01 0.00", "C2 | 1.07 1.05 1.05 | -0.01 0.00 0.00 | 0.01 0.00", "C3 | 1.07 -1.05 -1.05 | -0.01 0.00 0.00 | 0.01 0.00", "C4 | -1.07 1.05 -1.05 | 0.01 0.00 0.00 | 0.01 0.00", "C5 | -0.01 -1.82 1.82 | -0.01 -0.01 0.01 | 0.03 0.00", "C6 | 0.01 1.82 1.82 | 0.01 0.01 0.01 | 0.03 0.00", "C7 | 0.01 -1.82 -1.82 | 0.01 -0.01 -0.01 | 0.03 0.00", "C8 | -0.01 1.82 -1.82 | -0.01 0.01 -0.01 | 0.03 0.00", "C9 | -0.90 -2.70 2.70 | 0.00 -0.01 0.01 | 0.01 0.00", "C10 | 0.90 -2.70 -2.70 | 0.00 -0.01 -0.01 | 0.01 0.00"]}, "curves_in_HSE06": {"columns": "x | Q in u½Å | the cell's energy in eV above its own minimum, of Os_C(+1) | of Os_C(0). Brackets mark a point that the curve leaves out, as one charge's electrons are changing their state there or before it, and a dash one that wasn't obtained.", "points": ["-7.68 | -1.63 | 2.593 | 3.603", "-5.59 | -1.19 | 1.395 | 2.123", "-3.64 | -0.77 | 0.596 | 1.068", "-1.74 | -0.37 | 0.138 | 0.379", "0.00 | 0.00 | 0.000 | 0.051", "0.50 | 0.11 | 0.012 | 0.013", "1.00 | 0.21 | 0.046 | 0.000", "2.65 | 0.56 | (0.249) | 0.142", "4.39 | 0.93 | – | 0.604", "6.14 | 1.31 | – | 1.404", "7.96 | 1.69 | – | 2.603"]}, "host_crystal": {"primitive_cell_Å": ["0.0000 1.7799 -1.7799", "-1.7799 -1.7799 0.0000", "0.0000 1.7799 1.7799"], "supercell_matrix": [[-3, 0, 3], [-3, 0, -3], [-3, -6, -3]], "nearest_image_Å": 10.7, "means_over_directions_in_r²SCAN": {"optical_permittivity": 5.78, "static_permittivity": 5.78}, "masses_of_one_band_and_valley_in_HSE06": {"electron": {"density_of_states": 0.48, "harmonic_mean": 0.37}, "hole": {"density_of_states": 0.61, "harmonic_mean": 0.33}}}, "notes_on_the_results": {"notes_with_values_in_HSE06_unless_they_name_another_method": ["In r²SCAN the level lies outside the gap, so one of the two charges would give up its carrier to a band."]}, "run_times": ["HSE06 relaxation and search for lower electronic states in our DFT code, 3 runs (216 atoms): 20 to 34 s each on one H100.", "HSE06 in our DFT code: both charges' relaxations, the points of both curves, and the searches for lower electronic states (216 atoms): 177 s on one H100.", "HSE06 relaxation of the perfect supercell, and band edges in the primitive cell, in our DFT code (216 atoms): 9 s on one H200.", "HSE06 electron–phonon couplings with the band edges in our DFT code (216 atoms): 129 s on one H100.", "DD-r²SCAN in our DFT code: both charges' relaxations, the points of both curves, and the searches for lower electronic states (216 atoms): 332 s on one H100.", "DD-r²SCAN relaxation of the perfect supercell, and band edges in the primitive cell, in our DFT code (216 atoms): 15 s on one H100.", "HISS in our DFT code: both charges' relaxations, the points of both curves, and the searches for lower electronic states (216 atoms): 206 s on one H100.", "HISS relaxation of the perfect supercell, and band edges in the primitive cell, in our DFT code (216 atoms): 27 s on one H200.", "r²SCAN in our DFT code: both charges' relaxations, the points of both curves, and the searches for lower electronic states (216 atoms): 2,230 s on 32 vCPUs (Intel Xeon).", "r²SCAN relaxation of the perfect supercell, and band edges in the primitive cell, in our DFT code (216 atoms): 38 s on 32 vCPUs (Intel Xeon)."]}